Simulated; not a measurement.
{"formula": "Cu3VSe4", "space_group": "P-43m", "property": "point defect", "of": {"defect": "Mo on V's site"}, "method": {"name": "HSE06 supercell at one k-point, with the atoms held where r²SCAN left them after a search in PBEsol, and corrected for its size", "program": "VASP 6.6.1, with our DFT code for the band gap and the permittivities, and pydefect 0.10.1 for the correction", "known_error": "Twenty donors' levels were 0.13 eV from measured ones on average, but the eight deeper than 0.1 eV were 0.3 off and the worst 1.2."}, "notes": ["Charges from +1 to −1 were calculated, in a supercell of 48 atoms whose images lie 9.7 Å apart. There, at one mean-value k-point, away from Γ, VASP relaxed eleven defect structures with PBEsol, and then, with r²SCAN, the best at each charge that the defect held. A relaxation stops, often at its first step in the second functional, once it is predicted to gain under 4 meV more in the first or 8 meV in the second, and that gain is counted. One that runs out of steps may have up to 50 meV left. The size correction (after Kumagai and Oba) uses a static permittivity of 8.1.", "VASP then ran HSE06 on four of the defect's structures and on the perfect cell, with the atoms held. Those are the states that were stable in r²SCAN or might become so, with any other spin that lay lowest in PBEsol but that neither of the two could hold, and the hybrid hasn't tested any other charge. The valence-band top is the perfect cell's highest level, moved by r²SCAN's step from its k-point to the true top, and the gap of 1.7 eV is HSE06's by our DFT code.", "The remaining notes are on the crystal's structure and ground state.", "r²SCAN puts Cu's and Ag's filled d levels too high, so such a compound's gap is typically 0.6 to 1.1 eV too narrow, and can close."], "caution": "Some of these results are doubtful; see the notes after them.", "values": {"stable_charges": null, "transition_levels": null}, "structure": {"cell": {"a": 5.582}, "sites": [["Cu", "3c", 0, 0.5, 0.5], ["V", "1b", 0.5, 0.5, 0.5], ["Se", "4e", 0.2573, 0.2573, 0.2573]], "relaxed_in": "r²SCAN", "starting_structure": "a calculated one from the Materials Project"}, "ground_state": {"method": "r²SCAN", "program": "our DFT code", "energy_above_hull_meV_per_atom": 0, "magnetic_order": "none"}, "notes_on_the_results": {"notes": ["Its levels in HSE06 aren't settled, since not every run finished soundly.", "Counting from the valence-band top, the study from r²SCAN's energies, in the same gap, has (+1/0) at 1.04 eV.", "These further numbers aren't settled. By HSE06's own states, at +1 and 0, (+1/0) lies 0.84 eV below the conduction-band bottom."]}, "run_times": {"this_property": ["Our DFT code, r²SCAN single point (8 atoms, 54 k-points): 7 s on 4 vCPUs (AMD EPYC).", "Our DFT code, HSE06 single point with band energies (8 atoms, 5×5×5 k-mesh, bands at 4 k-points): 63 s on 16 vCPUs (AMD EPYC).", "Our DFT code, r²SCAN single point with band energies (8 atoms, 108 k-points, bands at 4 k-points): 13 s on 4 vCPUs (Intel Xeon).", "Our DFT code, r²SCAN DFPT Γ-point phonons, permittivity and Born charges with their ground state (8 atoms, 128 k-points, further k-points of its own for the field's response): 59 s on 4 vCPUs (AMD EPYC 9R45).", "pydefect, finite-size charge corrections, 16 runs: 2 to 4 s each on 4 vCPUs, summing to 42 s.", "Its runs, timed or not, include those on the perfect crystal, and the semilocal search for the defect's structures."]}}